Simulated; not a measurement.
{"formula": "GaCl3", "space_group": "C2/m", "property": "relaxed structure and ground state", "method": {"name": "vdW-DF-cx", "program": "VASP 6.6.1", "in_general": "The crystal is relaxed with density functional theory in VASP, a plane-wave PAW code, using vdW-DF-cx, a nonlocal van der Waals functional, with spin. DFT starts from a learned potential's guess (PET-MAD or PET-OMat) where that lies near the starting structure, and from the starting structure too where the guess goes far. A few collinear magnetic orders are tried wherever a moment survives, and the relaxation keeps the starting symmetry unless such an order lowers it. All this is at 0 K, for perfectly ordered crystals, without zero-point energy, spin–orbit coupling or a Hubbard U. VASP gives the energies, forces and stresses, and our own optimiser moves the atoms and the cell, with the stress corrected for the finite cutoff."}, "values": {"volume_Å3_per_atom": 30.33, "density_g_per_cm3": 2.41, "formation_energy_eV_per_atom": -1.222, "band_gap_eV": 4.1, "least_direct_gap_eV": 4.13, "magnetic_order": "none"}, "structure": {"cell": {"a": 12.127, "b": 6.945, "c": 7.142, "beta": 126.23}, "sites": [["Ga", "4i", 0.1582, 0, 0.2329], ["Cl", "4g", 0, 0.2369, 0], ["Cl", "4i", 0.1887, 0, 0.5597], ["Cl", "4i", 0.322, 0, 0.2034]], "relaxed_in": "vdW-DF-cx", "starting_structure": "a measured one from the Crystallography Open Database", "before_relaxation": {"space_group": "C2/m", "cell": {"a": 11.948, "b": 6.855, "c": 7.05, "beta": 125.69}, "sites": [["Ga", "4i", 0.1587, 0, 0.23], ["Cl", "4g", 0, 0.2369, 0], ["Cl", "4i", 0.1924, 0, 0.5591], ["Cl", "4i", 0.3213, 0, 0.1953]]}}, "measured": ["Measured at an unlisted temperature: a = 11.948 Å, b = 6.855 Å, c = 7.050 Å and β = 125.69° (Zeitschrift für Kristallographie 219, 88, 2004; COD 8103997). The relaxed volume is 3.5% larger. In the measured cell, the relaxed fractional coordinates put every atom within 0.06 Å of its measured place."], "notes_on_the_results": {"notes": ["Relaxed GaCl₃: space group C2/m, 8 atoms in the primitive cell, 30.33 Å³ per atom, 2.41 g/cm³", "Neighbours: Ga has 4 Cl (1 at 2.12, 1 at 2.14 and 2 at 2.32 Å) [GaCl₄ tetrahedron, angles 90 to 123°]. Cl1 has 2 Ga at 2.32 Å (90° apart). Cl2 has 1 Ga at 2.14 Å. Cl3 has 1 Ga at 2.12 Å. The shortest Ga–Ga distance is 3.27 Å.", "The strongest bonds, judged by their lengths, form separate Ga₂Cl₆ groups, and the shortest contact between those is Cl–Cl at 3.66 Å.", "Formation energy: −1.222 eV per atom, from α-Ga (space group Cmce) and Cl₂ molecules.", "Magnetism: no moments survive from a start with parallel spins.", "Band gap (vdW-DF-cx): 4.10 eV, indirect, from a point near k = (0.11, 0, 0.17) to Γ. At their nearest, the two edges' k-points lie 0.23 Å⁻¹ apart. The least direct gap is 4.13 eV, at Γ. Here k is in the reciprocal axes of the conventional cell."]}, "run_times": {"this_calculation": ["VASP, vdW-DF-cx single point (8 atoms, 3×3×3 k-mesh, spin-polarised, light settings): 44 s on 16 vCPUs (AMD EPYC).", "The learned potential PET-OMat, finite-difference Hessian to precondition DFT's relaxation, 2 runs (8 atoms): 11 to 12 s each on 4 vCPUs (AMD EPYC).", "VASP, vdW-DF-cx relaxation, 2 runs (8 atoms): 2.1 min (3×3×3 k-mesh, 4 steps) and 2.6 min (75 k-points, 3 steps) on 16 vCPUs (AMD EPYC).", "VASP, vdW-DF-cx single point with band energies (8 atoms, 48 k-points, bands at 101 k-points): 83 s on 16 vCPUs (AMD EPYC).", "Together these used 1.9 vCPU-hours."]}}